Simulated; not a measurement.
{"material": "GaN with Sc on 33.3% of the cation sites, stress-free", "series": ["GaN with n Sc on cation sites, in a cell of 48 formula units, stress-free: the number n changes", "GaN with 16 X on cation sites, in a cell of 48 formula units, stress-free: the element X changes", "GaN with 16 Sc on cation sites, in a cell of 48 formula units, stress-free: the dopants' arrangement changes"], "method": "Plane-wave PAW DFT in our DFT code, with static nuclei, in a neutral periodic cell of 48 formula units, Ga32Sc16N48. Structures were searched with the learned potential PET-MAD, which also proposed the steps, and relaxed on r²SCAN+rVV10's forces at the k-point (¼, ¼, ¼). Values in r²SCAN, PBEsol and LDA are each relaxed again in that functional, on its own lattice, and HSE06's are single points on the r²SCAN+rVV10 structures. Energies, gaps and charges are taken on four k-points that include Γ, after a search for lower electronic states, which also tries spin in the main method, and in the others if the gap is narrow. A gap is between the last filled and the first empty level there, a defect's included. The smooth cutoff is centred at 570 eV, or 510 eV in HSE06. The cell's size and c/a are free, and it keeps its hexagonal shape. The cations are in one fixed quasi-random arrangement. Coordinations are Hoppe's effective ones, with their weighted bond lengths. The dopants' and vacancies' sites aren't searched again in the reversed state, so it can differ in energy. Uniform reversal is a climbing elastic band on which the columns of atoms along c are held in step. The atoms are otherwise free. A barrier is its top over the starting state. That top wasn't tested for a second unstable direction, so a lower way may lie beside it. The polarisation is half the charge that a reversal moves along c, by Berry phases. Those phases, and the images' and the reversed state's energies, are at (¼, ¼, ¼). The steepest slope is the field along c at which the band's own path would run downhill throughout. Nothing is relaxed in a field, so it only estimates the intrinsic coercive field. Real films switch by nuclei and moving walls, at lower fields. The free path holds no atoms, and its barrier depends on the cell's size. It was searched with PET-MAD, on which its way between the saddles rests. The other methods have only the saddle that is highest in the main one.", "known_errors": ["The checks against measurements give mean differences, for r²SCAN+rVV10 unless another method is named. Our marks were set beforehand. A value's is in brackets, and changes between compositions or stresses have to be within 50% of their size, with 80% going the right way.", "The polarisation, against the remanent one of AlScN, AlBN, AlYN, AlGdN, GaScN and ZnMgO films: 7% off on 15 values (mark 10%); the changes are 37% off; 6 of 6 go the right way. This met our marks.", "The steepest slope of a uniform reversal's energy against its polarisation, in stress-free cells, against alloy films' coercive fields: 4.0 times as large on 9 values (mark 50%). This missed our marks. In clamped AlScN it's 6 times. Films switch by nuclei and moving walls.", "That slope's relative changes, against those of coercive fields: the changes are 39% off; 12 of 14 go the right way. This met our marks.", "Barriers have no measured values. Other dopants weren't checked, nor the effects of vacancies.", "VASP's r²SCAN+rVV10 differs by 1% on 6 barriers (of 228 meV per formula unit on average).", "In undoped crystals, on 24 barriers (of 409 meV per formula unit on average), the differences from the RPA are 3% for r²SCAN+rVV10, 4% for r²SCAN, 8% for PBEsol, 4% for LDA and 2% for HSE06.", "The free path is searched twice, the second time harder, and the lower sound one is kept. ", "Our DFT code warns that the Berry phases' mesh is coarse, but 2×2×4 k-points changed 7 polarisations by 0.2% at most.", "Another quasi-random arrangement of the dopants changed 12 uniform barriers by 4% on average, and 19 meV per formula unit at most."], "starting_state": {"r²SCAN+rVV10": {"a_A": 3.299, "c_A": 5.19, "c_over_a": 1.573, "mean_u": 0.3864, "least_and_most_buckling_of_a_column_A": [0.46, 0.65], "volume_per_cation_site_A3": 24.46, "by_element": {"Ga": {"coordination": 4.0, "bond_A": 1.96, "bader_charge_e": 1.64}, "Sc": {"coordination": 4.0, "bond_A": 2.076, "bader_charge_e": 1.89}, "N": {"coordination": 3.9, "bond_A": 1.991, "bader_charge_e": -1.73}}}, "gap_eV": {"r²SCAN+rVV10": 2.93, "HSE06": 3.74}}, "uniform_reversal": {"by the layered hexagonal structure": {"motion": "Each buckled layer flattens, and buckles the other way.", "barrier_meV_per_formula_unit": {"r²SCAN+rVV10": 199.7, "r²SCAN": 211.4, "PBEsol": 181.5, "LDA": 180.8, "HSE06": 209.0}, "polarisation_uC_per_cm2": {"r²SCAN+rVV10": 116.5, "r²SCAN": 116.6, "PBEsol": 116.8, "LDA": 118.7}, "steepest_slope_as_a_field_there_and_back_MV_per_cm": {"r²SCAN+rVV10": [19.5, 19.4], "r²SCAN": [20.3, 20.3], "PBEsol": [17.7, 17.6], "LDA": [17.9, 17.8]}, "reversed_state's_energy_meV_per_formula_unit": {"r²SCAN+rVV10": 0.6, "r²SCAN": 0.6, "PBEsol": 0.5, "LDA": 0.6}, "r²SCAN+rVV10": {"anions'_mean_travel_against_the_cations_A": 1.179, "effective_charge_of_an_anion_over_that_travel_e": -3.02, "images": {"charge_switched_uC_per_cm2": [0.0, 6.7, 16.3, 29.5, 48.8, 77.8, 116.6, 155.2, 184.3, 203.5, 216.8, 226.3, 233.1], "energy_meV_per_formula_unit": [0.0, 8.4, 33.0, 72.1, 122.6, 174.8, 199.4, 175.2, 123.1, 73.0, 33.8, 9.1, 0.6], "largest_force_left_eV_per_A": 0.03}}, "top": {"r²SCAN+rVV10": {"a_A": 3.451, "c_A": 4.541, "c_over_a": 1.316, "mean_u": 0.5001, "least_and_most_buckling_of_a_column_A": [0.0, 0.0], "volume_per_cation_site_A3": 23.41, "by_element": {"Ga": {"coordination": 4.0, "bond_A": 1.999, "bader_charge_e": 1.68}, "Sc": {"coordination": 4.7, "bond_A": 2.124, "bader_charge_e": 1.9}, "N": {"coordination": 4.2, "bond_A": 2.038, "bader_charge_e": -1.75}}}, "gap_eV": {"r²SCAN+rVV10": 2.11, "HSE06": 2.87}}}}, "lowest_free_path_found": {"search": "PET-MAD relaxed 10 paths, towards 1 reversed state. The one that was kept, by its r²SCAN+rVV10 top, began as the route by the layered hexagonal structure, taken by single columns. It has 21 high summits in PET-MAD, of which r²SCAN+rVV10 refined 1.", "barrier_meV_per_formula_unit": {"r²SCAN+rVV10": 88.1, "r²SCAN": 83.5, "PBEsol": 82.1, "LDA": 87.1, "HSE06": 80.9}, "r²SCAN+rVV10": {"barrier_eV_per_cell": 4.23, "barrier_over_the_lowest_uniform_one": 0.44, "columns_at_the_top": {"under a fifth of the way": 7, "on their way": 1, "over four fifths of the way": 16}}, "top": {"r²SCAN+rVV10": {"a_A": 3.315, "c_A": 5.235, "c_over_a": 1.579, "mean_u": 0.5408, "least_and_most_buckling_of_a_column_A": [-0.67, 0.64], "volume_per_cation_site_A3": 24.9, "by_element": {"Ga": {"coordination": 3.9, "bond_A": 1.954, "bader_charge_e": 1.65}, "Sc": {"coordination": 4.0, "bond_A": 2.077, "bader_charge_e": 1.9}, "N": {"coordination": 3.8, "bond_A": 1.987, "bader_charge_e": -1.73}}}, "gap_eV": {"r²SCAN+rVV10": 2.62, "HSE06": 3.41}}}, "changes": {"from": "GaN, stress-free", "the barrier to uniform reversal by the layered hexagonal structure, in meV per formula unit": {"r²SCAN+rVV10": -290.5, "r²SCAN": -284.0, "PBEsol": -286.6, "LDA": -306.2, "HSE06": -280.7, "methods_agree_on_the_sign": "yes"}, "the barrier on the lowest free path found, in meV per formula unit": {"r²SCAN+rVV10": -38.1, "r²SCAN": -36.5, "PBEsol": -36.4, "LDA": -39.5, "HSE06": -35.5, "methods_agree_on_the_sign": "yes"}, "the polarisation that reverses by the layered hexagonal structure, in μC/cm²": {"r²SCAN+rVV10": -17.7, "r²SCAN": -16.9, "PBEsol": -16.9, "LDA": -17.9, "methods_agree_on_the_sign": "yes"}}, "r²SCAN+rVV10_structure_at_the_top_by_the_layered_hexagonal_structure": {"cell_A": [[10.352, 0.0, 0.0], [0.0, 11.953, 0.0], [0.0, 0.0, 9.083]], "fractional_positions": {"Ga": "0.9998 0.0114 0.9685; 0.1645 0.2501 0.9692; 0.9990 0.1618 0.2245; 0.9943 0.0047 0.4735; 0.1600 0.2494 0.4724; 0.9942 0.1714 0.7182; 0.1595 0.4172 0.7171; 0.9981 0.6715 0.2190; 0.1609 0.9214 0.2234; 0.9918 0.4991 0.4676; 0.9965 0.6680 0.7195; 0.1610 0.9209 0.7185; 0.3313 0.1642 0.2222; 0.4995 0.4095 0.2278; 0.5058 0.2460 0.4754; 0.3357 0.4973 0.9712; 0.5031 0.7433 0.9705; 0.5037 0.9181 0.2203; 0.5071 0.7507 0.4738; 0.5059 0.9143 0.7231; 0.8346 0.2503 0.9737; 0.6693 0.1610 0.2226; 0.6711 0.9974 0.4731; 0.8310 0.2475 0.4706; 0.6722 0.1648 0.7241; 0.8341 0.4165 0.7207; 0.6635 0.4997 0.9742; 0.8379 0.9199 0.2210; 0.6701 0.4985 0.4721; 0.8315 0.7520 0.4707; 0.6754 0.6686 0.7208; 0.8373 0.9202 0.7211", "Sc": "0.1647 0.4112 0.2219; 0.9982 0.4990 0.9670; 0.1628 0.7559 0.9704; 0.1578 0.7536 0.4711; 0.3317 0.9969 0.9712; 0.5030 0.2508 0.9776; 0.3364 0.9988 0.4706; 0.3293 0.1703 0.7200; 0.5085 0.4164 0.7205; 0.3376 0.6673 0.2221; 0.3333 0.4940 0.4728; 0.3375 0.6680 0.7213; 0.6711 0.9990 0.9707; 0.8281 0.4116 0.2237; 0.8336 0.7552 0.9686; 0.6673 0.6662 0.2254", "N": "0.9986 0.0015 0.2233; 0.1648 0.2367 0.2246; 0.9957 0.1674 0.4731; 0.1523 0.4135 0.4666; 0.9989 0.0062 0.7189; 0.1527 0.2562 0.7174; 0.9993 0.1738 0.9698; 0.1746 0.4131 0.9731; 0.9959 0.5096 0.2159; 0.1611 0.7563 0.2216; 0.9873 0.6613 0.4726; 0.1550 0.9257 0.4704; 0.9975 0.5016 0.7195; 0.1595 0.7555 0.7199; 0.9988 0.6675 0.9665; 0.1545 0.9270 0.9716; 0.3350 0.9990 0.2227; 0.4997 0.2439 0.2248; 0.3333 0.1750 0.4753; 0.5114 0.4091 0.4777; 0.3341 0.9926 0.7203; 0.5112 0.2434 0.7275; 0.3252 0.1698 0.9671; 0.5000 0.4227 0.9698; 0.3407 0.4920 0.2296; 0.5024 0.7597 0.2235; 0.3395 0.6712 0.4721; 0.5123 0.9126 0.4745; 0.3251 0.4937 0.7143; 0.5146 0.7513 0.7207; 0.3379 0.6613 0.9708; 0.5018 0.9036 0.9691; 0.6688 0.9975 0.2232; 0.8343 0.2381 0.2265; 0.6677 0.1620 0.4700; 0.8318 0.4134 0.4719; 0.6705 0.0006 0.7209; 0.8310 0.2519 0.7178; 0.6776 0.1694 0.9766; 0.8231 0.4122 0.9727; 0.6550 0.4929 0.2261; 0.8398 0.7580 0.2205; 0.6698 0.6650 0.4715; 0.8346 0.9168 0.4735; 0.6798 0.5073 0.7199; 0.8354 0.7548 0.7191; 0.6635 0.6608 0.9744; 0.8462 0.9260 0.9689"}}, "run_times": ["one route's r²SCAN+rVV10 relaxations and elastic bands in our DFT code, with starts and steps from PET-MAD (96 atoms): 731 s on 4 vCPUs (AMD EPYC).", "a search for paths with PET-MAD, and its r²SCAN+rVV10 saddles in our DFT code (96 atoms): 2,594 s on 8 vCPUs (AMD EPYC).", "a search for paths with PET-MAD, and its r²SCAN+rVV10 saddles in our DFT code (96 atoms): 4,512 s on 16 vCPUs (AMD EPYC).", "r²SCAN+rVV10 single points in our DFT code, with a search for lower electronic states and Bader charges (96 atoms): 854 s on 8 vCPUs (AMD EPYC).", "the phases, bands and saddle relaxed again in r²SCAN, in our DFT code, with steps from PET-MAD (96 atoms): 862 s on 4 vCPUs (AMD EPYC).", "r²SCAN single points in our DFT code, with a search for lower electronic states (96 atoms): 309 s on 8 vCPUs (AMD EPYC).", "the phases, bands and saddle relaxed again in PBEsol, in our DFT code, with steps from PET-MAD (96 atoms): 411 s on 4 vCPUs (AMD EPYC).", "PBEsol single points in our DFT code, with a search for lower electronic states (96 atoms): 75 s on 8 vCPUs (AMD EPYC).", "the phases, bands and saddle relaxed again in LDA, in our DFT code, with steps from PET-MAD (96 atoms): 545 s on 4 vCPUs (AMD EPYC).", "LDA single points in our DFT code, with a search for lower electronic states (96 atoms): 65 s on 8 vCPUs (AMD EPYC).", "HSE06 single points in our DFT code, with a search for lower electronic states (96 atoms): 57 s on one H200.", "r²SCAN+rVV10 single points in our DFT code, with a search for lower electronic states and Berry phases (96 atoms): 418 s on 8 vCPUs (AMD EPYC).", "r²SCAN single points in our DFT code, with a search for lower electronic states and Berry phases (96 atoms): 489 s on 8 vCPUs (AMD EPYC).", "PBEsol single points in our DFT code, with a search for lower electronic states and Berry phases (96 atoms): 133 s on 8 vCPUs (AMD EPYC).", "LDA single points in our DFT code, with a search for lower electronic states and Berry phases (96 atoms): 96 s on 8 vCPUs (AMD EPYC)."]}